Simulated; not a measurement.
{"material": "amorphous Sn₅₄Zn₂₃Zr₁₄W₉ oxide", "family": "amorphous oxide semiconductors", "design": {"base": "Sn", "second": "Zr", "second_percent": 14, "third": "Zn", "third_percent": 23, "fourth": "W", "fourth_percent": 9}, "nominal_atomic_percent": {"O": 65.03, "Sn": 18.88, "W": 3.15, "Zn": 8.04, "Zr": 4.9}, "method": "One cell of this glass, which learned potentials quenched from the melt and DFT then relaxed. One cell's values scatter about the glass's. Springs kept the hot anions from pairing. So fast a quench leaves more disorder than a real glass has, and the composition may really crystallise or unmix. VASP then calculated the cells in r²SCAN+rVV10 at one k-point, without spin. A cell counts as relaxed if no force is over 0.15 eV/Å. A learned potential proposes how the ions follow a strain or a field, and directions in which it slides are pinned. That can leave one cell's modulus a fifth too high. The moduli are Voigt's averages, an upper bound. Neighbours are counted within 1.32 times the cation's usual distance to its three nearest anions, and their means are over the cations. The mean bond length averages each kind of bond's median. The formation energy is from the elements' crystals and molecules, whose runs had their own cutoff and k-meshes, with no correction. The electrons' responses are plain r²SCAN's. ε∞ is from our DFT code, by perturbation theory on a 3×3×3 mesh, with the cells as VASP had relaxed them. The ions' part of κ is VASP's, with Born charges from a finite field at one k-point. The spectrum is VASP's, of independent electrons on a 3×3×3 mesh, with the empty bands raised by HSE06's shift. Tauc's line is fitted where α is 30,000 to 200,000 per cm, and no gap is given where it ends well below the cells' lowest transitions. The index is at 633 nm, from our DFT code's ε∞, with that spectrum's dispersion.", "check_against_measurements": {"summary": "Against measurements on dense films and bulk glasses of oxides and oxynitrides, this method's mean error, and its root-mean-square error in a change, were: density 1% low and 5% (45 cases); Young's modulus 18% low and 21% (29 cases); index 1% high and 3% (34 cases); dielectric constant κ 3% low and 37% (76 cases); Tauc gap 13% low and 23% (31 cases, and 1 with no value). Over amorphous materials of all sorts, they were 1% high and 2% for 50 bond lengths, and 1% high and 13% for 53 coordination numbers. No formation energy or thermal conductivity was compared. Those cases had ε∞ from VASP's finite field at one k-point, so the index and κ with our DFT code's ε∞ haven't been compared with measurements.", "properties": {"density": {"bar": "met", "least_change_taken_as_resolved": "12%"}, "Young's modulus": {"bar": "missed, with an error in a change of 21% (23% among films), against a bar of 11% and 64% for predicting no change", "least_change_taken_as_resolved": "26%"}, "refractive index": {"bar": "missed, with an error in a change of 4.1% among films, against a bar of 3.5% and 19% for predicting no change", "least_change_taken_as_resolved": "7%"}, "dielectric constant κ": {"bar": "missed, with an error in a change of 37% (45% among films), against a bar of 15% and 90% for predicting no change", "least_change_taken_as_resolved": "57%"}, "mean bond length": {"bar": "missed, with an error in a change of 2.7% among films, against a bar of 2% and 22% for predicting no change", "least_change_taken_as_resolved": "4%"}, "mean coordination number": {"bar": "missed, with an error in a change of 13% (15% among films), against a bar of 10% and 69% for predicting no change", "least_change_taken_as_resolved": "17%"}}}, "atoms_in_the_cell": {"O": 65, "Sn": 19, "W": 3, "Zn": 8, "Zr": 5}, "density_g_per_cm3": 6.272, "youngs_modulus_gpa": 131.521, "mean_coordination": 5.457, "mean_bond_length_angstrom": 2.046, "formation_energy_ev_per_atom": -2.06, "static_dielectric_constant": 13.827, "refractive_index": 2.095, "tauc_gap_ev": 3.196, "bulk_modulus_gpa": 115.703, "shear_modulus_gpa": 50.178, "electronic_dielectric_constant": 4.213, "hse06_gap_between_levels_at_gamma_ev": 3.113, "failures": [], "structure_from_the_learned_potential": {"cubic_cell_side_angstrom": 10.903, "positions_angstrom": {"O": [[10.869, 0.825, 9.861], [2.428, 0.472, 4.833], [8.174, 0.558, 5.684], [0.209, 7.771, 3.857], [4.314, 0.281, 6.694], [1.288, 8.45, 8.453], [1.825, 4.928, 1.543], [8.657, 7.281, 8.872], [6.424, 8.866, 7.49], [3.155, 3.31, 5.966], [8.097, 1.216, 2.995], [10.882, 10.198, 2.635], [1.999, 3.021, 3.363], [10.465, 7.808, 6.813], [5.833, 3.594, 6.591], [7.588, 3.493, 4.584], [5.609, 1.414, 4.556], [1.764, 6.203, 5.993], [5.241, 3.995, 9.314], [4.022, 9.255, 0.479], [8.178, 2.239, 9.866], [8.654, 2.804, 7.15], [5.937, 6.67, 9.465], [4.24, 2.191, 1.954], [1.379, 0.409, 7.769], [6.529, 3.143, 0.833], [8.259, 9.322, 2.771], [7.996, 6.292, 4.184], [4.561, 5.724, 6.45], [2.863, 7.045, 10.732], [0.084, 4.698, 3.898], [8.41, 8.835, 5.137], [5.916, 9.509, 4.751], [3.09, 2.337, 8.292], [3.744, 9.27, 8.65], [3.395, 10.358, 2.864], [7.154, 6.139, 6.858], [6.006, 0.274, 1.697], [2.849, 5.477, 3.835], [10.486, 1.724, 3.985], [2.41, 3.292, 10.689], [9.315, 10.217, 8.022], [6.649, 9.885, 9.865], [2.464, 5.282, 8.449], [5.344, 6.804, 4.274], [10.431, 6.51, 1.582], [4.553, 5.493, 1.208], [0.083, 10.128, 5.282], [2.285, 0.267, 0.005], [8.949, 10.813, 0.48], [6.043, 8.091, 1.905], [3.011, 8.795, 5.219], [0.502, 1.803, 1.405], [2.518, 7.787, 2.657], [5.325, 4.027, 3.521], [10.323, 5.169, 7.044], [0.583, 2.715, 6.224], [4.777, 0.947, 10.099], [8.107, 5.143, 10.787], [0.265, 6.011, 9.692], [0.713, 8.968, 0.258], [6.475, 1.165, 7.991], [8.631, 8.129, 0.534], [9.593, 3.657, 2.067], [0.109, 3.199, 8.953]], "Sn": [[9.464, 6.545, 10.687], [2.425, 8.978, 10.082], [6.909, 8.112, 3.809], [0.17, 9.734, 7.276], [4.055, 4.128, 7.633], [0.861, 6.58, 7.736], [4.144, 7.496, 1.462], [1.093, 6.268, 2.85], [2.588, 1.439, 6.543], [1.678, 1.797, 9.62], [5.237, 10.478, 8.5], [4.058, 0.331, 1.11], [0.055, 10.789, 0.689], [2.053, 5.214, 10.443], [6.932, 2.022, 6.096], [4.389, 10.661, 4.688], [6.205, 2.311, 9.806], [3.516, 6.889, 5.201], [3.607, 4.054, 2.437]], "W": [[0.245, 2.835, 2.833], [7.009, 7.266, 8.211], [10.303, 3.415, 7.35]], "Zn": [[8.932, 0.544, 9.424], [8.557, 3.329, 0.487], [8.936, 4.675, 3.627], [9.909, 8.347, 2.114], [7.954, 9.827, 6.722], [9.665, 7.385, 5.151], [6.098, 5.12, 10.884], [1.71, 4.328, 5.181]], "Zr": [[7.292, 9.687, 0.791], [6.353, 2.157, 2.743], [9.124, 10.791, 4.024], [6.229, 5.041, 5.102], [1.589, 9.584, 3.908]]}}, "structure_relaxed_by_dft": {"cubic_cell_side_angstrom": 10.851, "positions_angstrom": {"O": [[10.805, 0.824, 9.8], [2.396, 0.484, 4.782], [8.132, 0.55, 5.663], [0.2, 7.735, 3.856], [4.262, 0.282, 6.661], [1.297, 8.405, 8.394], [1.784, 4.861, 1.545], [8.619, 7.292, 8.837], [6.356, 8.806, 7.424], [3.156, 3.316, 5.92], [8.074, 1.233, 2.976], [10.824, 10.137, 2.61], [2.026, 2.999, 3.379], [10.396, 7.765, 6.778], [5.802, 3.59, 6.564], [7.571, 3.477, 4.584], [5.58, 1.411, 4.539], [1.758, 6.185, 5.968], [5.227, 3.995, 9.271], [4.028, 9.202, 0.458], [8.135, 2.226, 9.804], [8.6, 2.786, 7.131], [5.897, 6.669, 9.459], [4.217, 2.179, 1.947], [1.384, 0.392, 7.732], [6.501, 3.138, 0.831], [8.196, 9.306, 2.753], [7.972, 6.25, 4.162], [4.564, 5.734, 6.455], [2.843, 6.994, 10.692], [0.095, 4.666, 3.889], [8.374, 8.778, 5.105], [5.875, 9.461, 4.738], [3.081, 2.33, 8.242], [3.739, 9.179, 8.593], [3.393, 10.289, 2.841], [7.153, 6.085, 6.84], [5.978, 0.28, 1.682], [2.849, 5.488, 3.811], [10.461, 1.71, 3.959], [2.435, 3.259, 10.636], [9.259, 10.154, 7.98], [6.638, 9.861, 9.774], [2.452, 5.26, 8.407], [5.329, 6.775, 4.261], [10.371, 6.469, 1.58], [4.534, 5.47, 1.22], [0.077, 10.099, 5.258], [2.273, 0.234, 10.837], [8.893, 10.769, 0.477], [6.014, 8.049, 1.906], [2.998, 8.77, 5.201], [0.556, 1.77, 1.389], [2.478, 7.774, 2.619], [5.32, 4.014, 3.506], [10.248, 5.148, 7.005], [0.588, 2.682, 6.218], [4.729, 0.94, 10.043], [8.078, 5.109, 10.704], [0.256, 5.981, 9.651], [0.681, 8.899, 0.216], [6.419, 1.178, 7.941], [8.562, 8.082, 0.552], [9.583, 3.637, 2.032], [0.122, 3.214, 8.948]], "Sn": [[9.419, 6.526, 10.637], [2.418, 8.917, 10.026], [6.882, 8.079, 3.796], [0.162, 9.681, 7.236], [4.039, 4.117, 7.603], [0.843, 6.545, 7.701], [4.124, 7.464, 1.467], [1.081, 6.239, 2.841], [2.546, 1.457, 6.488], [1.68, 1.771, 9.568], [5.193, 10.433, 8.441], [4.03, 0.327, 1.102], [0.044, 10.722, 0.669], [2.032, 5.17, 10.392], [6.896, 2.016, 6.07], [4.356, 10.617, 4.668], [6.164, 2.302, 9.761], [3.51, 6.873, 5.202], [3.599, 4.041, 2.442]], "W": [[0.283, 2.823, 2.806], [6.966, 7.236, 8.18], [10.246, 3.395, 7.34]], "Zn": [[8.855, 0.523, 9.365], [8.537, 3.301, 0.473], [8.901, 4.623, 3.601], [9.833, 8.292, 2.136], [7.895, 9.766, 6.683], [9.585, 7.28, 5.135], [6.075, 5.106, 10.841], [1.698, 4.318, 5.164]], "Zr": [[7.24, 9.644, 0.777], [6.327, 2.159, 2.729], [9.092, 10.747, 4.006], [6.223, 5.035, 5.095], [1.573, 9.543, 3.878]]}}, "run_times": ["r²SCAN response to a field in our DFT code, 4 runs (100 atoms): 30 to 32 s each on one H100."]}